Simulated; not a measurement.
{"material": "amorphous Sr₀.₉Al₀.₁O₁.₀₅ on InP", "family": "amorphous insulators on silicon, germanium and other cubic channels", "design": {"channel": "InP", "host": "Sr", "guest": "Al", "share": 0.1, "nitrogen": 0}, "what": "band alignment of amorphous Sr₀.₉Al₀.₁O₁.₀₅ and InP(001), as the mean of 10 stacks", "method": "A stack is periodic, with two abrupt interfaces on InP(001), and has no native oxide, interlayer or hydrogen. No fixed charge is added. Both of the channel's faces end in In. The insulator has just enough extra anions to take the electrons of the faces' cut bonds. The insulator was melted and quenched between the faces by the learned potential PET-MAD, with every mass set to 25 u, under restraints that keep the channel whole, its back bonds free of anions, the anions apart and the film unpolarised. Then r²SCAN relaxed it for up to about eight steps at one k-point, with the channel's inner planes held, and lined up the two sides by the potentials at their atoms. The insulator's edges are medians over 6 cells of the glass alone, which PET-MAD quenched and r²SCAN relaxed. They are from PBE0 with 1/ε∞ of exact exchange, in one snapshot of PET-MAD's zero-point and 300 K vibrations. The channel's edges are HSE06's at r²SCAN's lattice, with the valence edge raised as spin–orbit coupling raises r²SCAN's. The code is our DFT code, but for the channel's lattice and spin–orbit shift and the glass's ε∞, which are VASP's. VASP is version 6.6.1, in our patched build r9 for the channel, and our patched build r10 for the permittivity. Stacks and cells of the glass are tested by their structures, with limits of our own, and those that fail are left out of the means. A stack fails if no chain of bonds leads through its insulator, if it holds a molecule of N₂, or if it partly crystallised. A cell of the glass fails for either of the last two reasons, and also counts as partly crystallised if neighbouring cations' bond-order vectors q₆ overlap by over 0.5 on average. One with a bond between two anions is also run in r²SCAN on 2×2×2 k-points, and fails unless it has a gap of at least 0.5 eV there. Any that fail several tests are counted under only one. The method's own check against measurements was made without these tests. PET-MAD gives forces in two ways, as the gradient of its energy and by a quicker direct prediction, which needn't agree with it. The glass alone was quenched with the gradient. The stacks, and the glasses in the method's own check against measurements, were quenched with the direct forces. On average, the middles of the stacks' films are 91% as dense as the glass. The optical permittivity is from r²SCAN in VASP.", "check_against_measurements": {"summary": "This method failed its check, against internal photoemission from one group on 12 channels and photoemission from seven groups on silicon. Between channels, a change in the insulator's conduction edge over the channel's valence edge was 0.68 eV off (root mean square), where 0.5 was allowed and predicting no change gives 0.70. A change of insulator was 0.69 eV off for electrons, against 0.64, and 0.87 for holes, against 0.92. Without silica, both were about twice as far off as predicting no change. Against internal photoemission, the conduction edges of insulators other than silica lay 0.5 eV too low on silicon, on average, and 0.5 eV too high on germanium. Barriers for holes were 0.7 eV too high on average, and Al₂O₃'s and HfO₂'s on silicon 0.9 to 2.3 eV too high. Nine of the alloy channels weren't compared, SiGe among them. The channel's gap, which the barrier for electrons subtracts, is unchecked, as are the density, the permittivity and the bonds.", "properties": {}}, "caveats": ["The potential feels no long-range field, and it sets where the ions near the interface end up, and so the interface's dipole. Melting eight pairs again in r²SCAN moved their mean barriers by up to 0.7 eV, and the standard errors leave that out.", "A stack has a gap if r²SCAN gives it over 0.3 eV at its one k-point. The others are averaged in, and the mean is unsound if they are the majority.", "By our own rule, a cell is partly crystallised if its cations' strongest Bragg peak is over half a perfect crystal's. Glassy ones have 0.15 to 0.4 of it, and some lie between.", "The hybrid's gaps of these glasses can miss those of real films by about 2 eV either way. Silica's is 9.9 eV against a measured 8.9 (Afanas'ev and Stesmans, 2000)."], "percent_of_stacks_with_a_gap": 100.0, "channel_gap_ev": 1.329, "values": {"electron_barrier_ev": 2.114, "hole_barrier_ev": 1.24, "insulator_gap_ev": 4.683, "density_g_cm3": 4.289, "optical_permittivity": 3.281}, "standard_errors_of_sampling": {"electron_barrier_ev": 0.105, "hole_barrier_ev": 0.09, "insulator_gap_ev": 0.06, "density_g_cm3": 0.029, "optical_permittivity": 0.012}, "standard_deviation_between_stacks_ev": 0.268, "with_the_glass_edges_from": {"r2scan": {"electron_barrier_ev": 1.491, "hole_barrier_ev": -0.089}, "hse06": {"electron_barrier_ev": 1.689, "hole_barrier_ev": 0.631}, "dielectric_dependent_pbe0_at_rest": {"electron_barrier_ev": 2.144, "hole_barrier_ev": 1.345}}, "tests_of_the_structures": {"stacks": {"calculated": 10, "passed": 10}, "cells_of_the_glass": {"calculated": 6, "passed": 6}}, "definitions": "The barrier for holes is the channel's valence edge less the insulator's, and that for electrons is the insulator's conduction edge less the channel's. By our own rule, the glass's valence edge passes over one filled level for every 20 anions, which in oxides usually puts it 0.2 to 0.7 eV under the highest, and with nitrogen can put it further. Its conduction edge passes over up to as many empty levels that are spread over fewer than ten atoms.", "run_times": ["r²SCAN and HSE06 on the channel's crystal in our DFT code (8 atoms): 28 s on 16 vCPUs (AMD EPYC).", "melt and quench of the insulator on the channel with PET-MAD, 10 runs (231 atoms): 539 to 2,672 s each on 16 vCPUs (AMD EPYC, Intel Xeon).", "r²SCAN relaxation of the stack in our DFT code, 10 runs (231 atoms): 239 to 479 s each on 16 vCPUs (AMD EPYC, Intel Xeon).", "melt, quench and vibrations of the glass with PET-MAD, on its energy's gradient, 6 runs (113 atoms): 4,187 to 4,256 s each on 4 vCPUs (AMD EPYC).", "r²SCAN relaxation of the glass in our DFT code, 6 runs (113 atoms): 149 to 2,155 s each on 16 vCPUs (AMD EPYC, Intel Xeon).", "levels of the glass in our DFT code, once with HSE06 and twice with dielectric-dependent PBE0, 6 runs (113 atoms): 319 to 690 s each on 16 vCPUs (AMD EPYC, Intel Xeon)."]}